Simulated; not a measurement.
{"formula": "CdIn4As4Se", "space_group": "R3m", "property": "point defect", "of": {"defect": "Cd on In's site", "site": ["In", "3a", 0, 0, 0.5978]}, "method": {"name": "HSE06 supercell at one k-point, with the atoms held where r²SCAN+rVV10 left them after a search in PBEsol, and corrected for its size", "program": "VASP 6.6.1, with our DFT code for the band gap and the permittivities, and pydefect 0.10.1 for the correction"}, "notes": ["Only the nearest neighbours are listed, so longer bonds may be left out.", "A shallow level's depth isn't the hybrid's own, since the model takes its mass and permittivity from the study in r²SCAN."], "caution": "Some of these results are doubtful; see the notes after them.", "structure": {"cell": {"a": 4.299, "c": 52.852}, "sites": [["Cd", "3a", 0, 0, 0], ["In", "3a", 0, 0, 0.1983], ["In", "3a", 0, 0, 0.3986], ["In", "3a", 0, 0, 0.5978], ["In", "3a", 0, 0, 0.7984], ["As", "3a", 0, 0, 0.049], ["As", "3a", 0, 0, 0.2484], ["As", "3a", 0, 0, 0.4488], ["As", "3a", 0, 0, 0.8486], ["Se", "3a", 0, 0, 0.6474]], "relaxed_in": "r²SCAN+rVV10", "starting_structure": "a calculated one, made by putting other elements into a structure from the Materials Project or the Crystallography Open Database and relaxing it with the learned potential PET-OMat"}, "values": {"host_band_gap_eV": 0.43, "stable_charges": [0, -1], "transition_levels": [{"charges": "0/-1", "above_valence_band_eV": 0.04, "below_conduction_band_eV": 0.39, "kind": "shallow acceptor"}]}, "ground_state": {"method": "r²SCAN+rVV10", "program": "our DFT code", "energy_above_hull_meV_per_atom": 8, "magnetic_order": "none"}, "notes_on_the_results": {"notes": ["Charges from +1 to −1 were calculated, in a supercell of 70 atoms whose images lie 11.4 Å apart. There, at one mean-value k-point, away from Γ, VASP relaxed ten defect structures with PBEsol, and then, with r²SCAN+rVV10, the best at each charge that the defect held. A relaxation stops, often at its first step in the second functional, once it is predicted to gain under 4 meV more in the first or 8 meV in the second, and that gain is counted. One that runs out of steps may have up to 50 meV left. The size correction (after Kumagai and Oba) uses a static permittivity of 12.9 to 13.0 by axis, from our DFT code's perturbation theory with r²SCAN. That functional gives this crystal a direct gap of only 0.16 eV, so the permittivity is a rough one, from a coarse k-mesh that avoids the points of high symmetry. Of three sites it is on the one that is lowest at a charge of −1, by 0.13 and 0.46 eV in PBEsol. Its other charges were started only there, and on another site its levels may differ. Of the four sites that In has, only three were calculated.", "VASP then ran HSE06 on two of the defect's structures and on the perfect cell, with the atoms held. Those are the states that were stable in r²SCAN or might become so, and the hybrid hasn't tested any other charge. The valence-band top is the perfect cell's highest level, moved by r²SCAN's step from its k-point to the true top, and the gap of 0.4 eV is HSE06's by our DFT code.", "As the Fermi level rises through the gap, the defect's charge goes from 0 to −1. (0/−1) is shallow: no deeper state of its hole was found, and a hydrogen-like model with a calculated band mass of 0.5 free-electron masses binds it by roughly 0.041 eV. No positive state was found to be stable in the gap.", "Counting from the valence-band top, the study from r²SCAN+rVV10's energies, in the same gap, has (0/−1) shallow, about 0.041 eV from the valence-band top by a hydrogen-like model.", "At a charge of −1, it has 3 As at 2.62 Å and 1 Se at 2.64 Å, where In had 3 As at 2.62 Å and 1 Se at 2.62 Å.", "In HSE06 some of the charge is in a band at a charge of 0, so that state is left out.", "These further numbers aren't settled. A state at a charge of 0 isn't counted, since some of the charge is in a band. If it is counted, then by HSE06's own states, at 0 and −1, (0/−1) lies 0.05 eV inside the valence band. The energy of so spread a hole depends on the cell. At its one k-point, the perfect crystal's highest filled level lies 0.19 eV below the valence-band top, and the hole gains up to 0.07 eV by exchange with itself.", "The remaining notes are on the crystal's structure and ground state.", "In r²SCAN+rVV10, a gap as narrow as this crystal's is often half the real one, or less."], "on_the_method": {"known_error": "This sort of defect wasn't checked systematically, but donors' levels deeper than 0.1 eV were 0.3 eV from measured ones on average, and anion vacancies' 0.5 eV."}}, "run_times": {"this_property": ["Our DFT code, r²SCAN single point, 2 runs (10 atoms): 9 s (49 k-points) and 22 s (169 k-points) on 4 vCPUs (AMD EPYC).", "Our DFT code, r²SCAN single point with band energies, 3 runs (10 atoms, 100 k-points): from 14 s (bands at 8 k-points) to 24 s (bands at 55 k-points) on 4 vCPUs (AMD EPYC), summing to 55 s.", "Our DFT code, HSE06 single point (10 atoms, 64 k-points): 96 s on 16 vCPUs (Intel Xeon).", "Our DFT code, HSE06 single point with band energies (10 atoms, 64 k-points, bands at 3 k-points): 1.9 min on 16 vCPUs (Intel Xeon 6975P-C).", "Our DFT code, r²SCAN single point with band energies (10 atoms, 100 k-points, bands at 4 k-points): 31 s on 4 vCPUs (Intel Xeon Platinum 8124M).", "Our DFT code, r²SCAN DFPT permittivity and Born charges with their ground state (10 atoms, 25 k-points): 6.9 min on 4 vCPUs (AMD EPYC).", "Our DFT code, r²SCAN DFPT Γ-point phonons with their ground state (10 atoms, 25 k-points): 43 min on 4 vCPUs (Intel Xeon Platinum 8488C).", "pydefect, finite-size charge corrections, 10 runs: 2 to 3 s each on 4 vCPUs, summing to 27 s.", "Its runs, timed or not, include those on the perfect crystal, and the semilocal search for the defect's structures."]}}